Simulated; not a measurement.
{"formula": "Mn3Ru4Al", "space_group": "Pmmm", "property": "optical response and colour of a metal", "method": {"name": "r²SCAN", "program": "dft", "known_error": "In our tests on 21 metals, its reflectance near 633 nm missed the measured one by 4 percentage points in the median, but by 19 to 28 in copper, TiN and AuAl₂, and in an earlier test by 38 in VN."}, "notes": ["The spectrum is that of independent particles, without local fields or spin–orbit coupling. The free electrons' damping isn't calculated, but taken as 0.1 eV. The transitions between bands are smeared by 0.1 eV, and their lifetimes, which would smooth peaks and dips, are left out.", "A reflectance is a flat surface's at normal incidence, and the colour is that of its mirror reflection in daylight. They and ε are means over polarisations. The film is free-standing and has that mean ε, and the sunlight is AM1.5G. The sphere is far smaller than the wavelength, and a value for a range is a mean over photon energy. The dip is the lowest clear local minimum from 390 to 750 nm, and its place is only rough.", "These are the figures of the magnetic order that is given, and can change much with that order. The plasma energy and colour can be far off if the moments are false.", "The lowest plasmon is taken as the first energy at which ε₁ rises through zero with an ε₂ under 2, or under 5 if that zero is sharp. The strongest peak of energy loss can lie far higher. Over 8 eV ε₁ often grazes zero, so the plasmon can be many eV wide, and another zero could have counted. Its energy hasn't been tested against measurement.", "The remaining notes are on the crystal's structure and ground state.", "r²SCAN can give a metal moments that are too large, or that the real one lacks, and can choose the wrong order.", "r²SCAN's large moments on Mn made several metals' volumes over 5% too large in our tests."], "values": {"unscreened_plasma_energy_of_free_electrons_eV": 4.17, "least_unscreened_plasma_energy_over_polarisations_eV": 3.4, "polarisation_of_plasmon_and_onset": "along a", "lowest_plasmon_eV": 15.5, "interband_onset_eV": null, "reflectance_percent": {"450 nm": 58, "550 nm": 56, "633 nm": 56, "650 nm": 56}, "permittivity_at_633_nm": {"ε1": 2.7, "ε2": 26}, "dip_in_reflectance": {"wavelength_nm": 520, "reflectance_percent": 55}, "interband_ε2": {"0.5 eV": 66, "0.75 eV": 74, "1 eV": 54, "1.25 eV": 40, "1.5 eV": 32, "2 eV": 25, "3 eV": 23, "5 eV": 9.1}, "colour_CIELAB": {"L*": 79, "a*": 1, "b*": -2, "C*": 2}, "sunlight_absorbed_by_an_opaque_piece_percent": 38, "daylight_through_a_10_nm_film_percent": 17, "width_of_hyperbolic_range_eV": 0.0, "absorption_of_a_small_sphere_in_water_um2_per_um3": {"400 to 700 nm": 10, "700 to 1350 nm": 4.1}, "mean_interband_ε2_from_800_to_2500_nm": 53}, "structure": {"cell": {"a": 3.017, "b": 4.202, "c": 8.413}, "sites": [["Mn", "1a", 0, 0, 0], ["Mn", "2r", 0, 0.5, 0.2507], ["Ru", "1f", 0.5, 0.5, 0], ["Ru", "1h", 0.5, 0.5, 0.5], ["Ru", "2s", 0.5, 0, 0.2461], ["Al", "1c", 0, 0, 0.5]], "relaxed_in": "r²SCAN", "starting_structure": "a calculated one from the Alexandria database"}, "ground_state": {"method": "r²SCAN", "program": "dft", "energy_above_hull_meV_per_atom": 21, "magnetic_order": "ferrimagnetic"}, "notes_on_the_results": {"notes": ["The free electrons' plasma energy is 4.17 eV (5.1 along a, 3.9 along b and 3.4 along c). The plasmon is given for light polarised along a, where the crystal conducts best. That polarisation's ε₁ first rises through zero at 1.30 eV, but with an ε₂ of 31 that is too damped to count as a plasmon. The lowest zero that is sharp, or has little loss, is the plasmon at 15.50 eV.", "For light polarised along a, the ε₂ of the transitions between bands is already over 1 at 0.3 eV, the lowest energy that is looked at, so no onset is given. A clear window, in which it stays under 1 just above the plasmon, is looked for only where the plasmon lies under 5 eV.", "At 633 nm, depending on the polarisation, it reflects 57% along a, 55% along b and 56% along c, a contrast of 2 points.", "The absorption of a small sphere of it in water has no strong, clear peak between 0.5 and 5 eV, but rises to 56 μm² per μm³ by 5 eV. The sphere's plasmon needs ε₁ near −3.5 and a small ε₂.", "From 1.31 eV to 1.89 eV, ε₁ is negative for one polarisation and positive for another, and that is the widest of several such stretches. But to count as hyperbolic it has to be larger in size than ε₂ in both, and no such range is 0.05 eV wide. Within that stretch it comes nearest at 1.69 eV, where ε is 4.1 + 28i along a, −3.4 + 26i along b and −4.1 + 27i along c."]}, "run_times": {"this_property": ["r²SCAN single point with independent-particle optics (8 atoms, 800 k-points, 400-point k-mesh for the optics, 129 bands, k·p interpolation between the k-points, spin-polarised): 85 s on 16 vCPUs (AMD EPYC)."]}}